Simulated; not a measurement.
{"formula": "CoPd2Au", "space_group": "P4/mmm", "property": "magnetic moments under pressure", "method": {"name": "r²SCAN, from cells of slightly less and more volume with the shape and atoms relaxed, at 0 K", "program": "dft", "known_error": "In our tests of r²SCAN on three strongly magnetic metals, the net moment's fall with pressure was within 12% of the measured one in two of them, but three times too small in YFe₂, and in 29 crystals whose d ln m/d ln V was 1 or more, another meta-GGA found no magnetic order in half, and typically differed by a factor of two in the rest."}, "notes": ["The values leave out spin–orbit coupling.", "The remaining notes are on the crystal's structure and ground state.", "r²SCAN puts the magnetic metals Cr, Fe and Co too low in energy beside many of their compounds, so one that has been made can seem unstable, most of all where that element is among its competing phases.", "r²SCAN can give a metal moments that are too large, or that the real one lacks, and can choose the wrong order."], "caution": "Some of these results are doubtful; see the notes after them.", "values": {"log_moment_slope_with_log_volume": -0.03, "hydrostatic_bulk_modulus_GPa": 160}, "structure": {"cell": {"a": 2.758, "c": 7.742}, "sites": [["Co", "1a", 0, 0, 0], ["Pd", "2h", 0.5, 0.5, 0.2245], ["Au", "1b", 0, 0, 0.5]], "relaxed_in": "r²SCAN", "starting_structure": "a calculated one from the Alexandria database"}, "ground_state": {"method": "r²SCAN", "program": "dft", "energy_above_hull_meV_per_atom": 33, "magnetic_order": "ferromagnetic", "kind_of_order_is_decided_in_this_method": false}, "notes_on_the_results": {"notes": ["With 2% less and more volume (steps of 0.02 in ln V), and the shape and atoms relaxed, in the same magnetic order, the pressure changes by +3.44 and −2.97 GPa, which is a bulk modulus of 160 GPa. Each 1% of volume changes a by 0.28% and c by 0.44%.", "The integral of the spin density's size, which is 0.76 μB per atom, changes by −0.08% when squeezed and by −0.19% when stretched, so d ln m/d ln V is −0.03. The net moment changes by −0.007 and +0.007 μB per formula unit.", "Its elastic constants didn't settle whether the structure is mechanically stable, and these results are for it with its symmetry kept.", "The remaining notes are on the crystal's structure and ground state.", "The magnetic order is undecided, since the lowest states are too close to rank with confidence."]}, "run_times": {"this_property": ["r²SCAN relaxation in a fixed cell, 7 runs (4 atoms, 3,468 k-points, spin-polarised): from 24 s (1 step) to 1.9 min (2 steps) on 16 vCPUs, summing to 7.1 min."]}}